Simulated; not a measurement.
{"material": "amorphous SiO₂/largely crystalline HfO₂ with an oxide layer of 75% Ta and 25% Zr", "family": "dipole layers between amorphous silica and largely crystalline hafnia", "design": {"dopant": "Zr", "codopant": "Ta", "share": 75}, "added_cations_1e14_per_cm2": {"Ta": 5.44, "Zr": 1.81}, "method": "Learned potentials made this structure. NEP89 quenched the two films, and PET-MAD relaxed them, and then, with every mass set to 25 u, melted the middle of the stack at 5000 K, held it at 3200 K for 4.5 ps, cooled it to 1400 K in 9 ps and then to 100 K, and relaxed it. r²SCAN at 500 eV (PAW, Γ point, dipole correction) then relaxed it for up to 12 steps, towards 0.12 eV/Å. Atoms tagged 0 stayed where the potentials put them, and those tagged 2 moved as one body. The undoped stacks' and crystalline oxides' values were calculated beforehand in the DFT code, with the same PAW files. A threshold shift is the vacuum step of a blank, which is the same stack with a layer of HfO₂, less this stack's.", "check_against_measurements": "This method missed its check: for six elements, differences between mean shifts were 0.32 V off, where 0.25 was allowed and predicting no change gives 0.44. That supports a large change's direction, and not its size. The other quantities are unchecked. No measured shift was compared for Zr.", "limits": "There is no silicon channel, gate metal or fixed charge, and the layer was put at the interface by hand. The potentials have no explicit long-range electrostatics. PET-MAD's energies favour large dipoles more than r²SCAN's do, so it probably exaggerates differences between layers. The slab's free faces can set its gap. The melt's height is fixed by an assumed volume for each oxide, which the added thickness mostly repeats.", "note": "This is one small glass. Its step scatters from glass to glass by 0.6 to 1.2 V, depending on the layer, so only the mean of many is a prediction. A state's shares are as the DFT code divides it among the atoms, and another division would give other shares.", "zero_of_the_shifts": "The blank only adds HfO₂ to HfO₂, which should shift nothing, yet its vacuum step lies 0.26 ± 0.05 V from that of the stack with no layer, for an unknown cause. So the zero of these shifts is unsure by about that much, and those from the blank were mostly more negative than the measured ones. This layer's mean shift is negative from the blank and positive from the stack with no layer, so the calculation doesn't show which way it moves a threshold.", "threshold_shift_of_all_cells_V": {"mean": -0.092, "standard_error": 0.071, "cells": 126, "mean_from_the_stack_with_no_layer": 0.18}, "left_out_of_the_mean_because": "the gap was under 0.2 eV", "r2SCAN": {"vacuum_step_hafnia_less_silica_eV": -2.735, "slab_gap_eV": 0.03, "highest_filled_state_shares": {"O": 0.96, "Si": 0.04, "Hf": 0.0, "Ta": 0.0, "Zr": 0.0}, "lowest_empty_state_shares": {"O": 0.36, "Si": 0.0, "Hf": 0.13, "Ta": 0.5, "Zr": 0.0}, "threshold_shift_V": 1.728, "largest_force_left_eV_per_angstrom": 0.119, "dopants": {"Ta": {"effective_coordination_number": 5.49, "oxygen_bond_angstrom": 1.965, "share_of_its_oxygens_on_Si": 0.22, "share_of_its_oxygens_on_Hf": 0.59}, "Zr": {"effective_coordination_number": 5.56, "oxygen_bond_angstrom": 2.085, "share_of_its_oxygens_on_Si": 0.5, "share_of_its_oxygens_on_Hf": 0.2}}, "Si_O_Si_bridges": 41, "oxygens_on_one_Si": 13, "O_O_bonds": 0}, "structure_from_the_learned_potentials": {"cell_angstrom": [10.5, 10.5, 30.0], "elements": "O Si O Si O O O O O O Si O Si O O O O Si O Si O O O Si O O Si O O O O Si Si Si O O Si O Si O O O O O O O Si Si Si O Si O Si Si O Si O O O O Si O Si Si O O O O O O Si O O Hf O O Hf Hf Hf Hf O Hf O O Hf O Hf Hf Hf Hf O Hf O O O Hf O O Hf Hf O O O O O O O O O O O Hf Hf O O O O O Hf O Hf Hf O Hf Hf O O O Hf O O O O O O O Hf O O O O O O O O O O Ta O Ta O O O O O Ta O O O O Ta Zr O O Ta Ta Zr O O O O", "tags": "011100111010010010100100011001100000111000110001110100000111101111111011211212222112122221111221122112222122121211212221211211122221121111121211111111111111111111111111111", "positions_angstrom": [[3.092, 1.121, 7.771], [10.282, 10.477, 12.707], [5.067, 5.396, 10.333], [6.351, 8.893, 11.246], [2.183, 6.984, 5.98], [3.866, 6.94, 8.021], [1.424, 1.935, 9.99], [10.325, 8.068, 10.064], [10.372, 10.164, 11.139], [9.058, 6.115, 8.689], [0.935, 9.17, 10.451], [5.565, 9.463, 7.613], [1.804, 0.98, 8.737], [0.775, 5.109, 13.357], [3.583, 2.873, 5.957], [0.832, 9.074, 6.619], [4.465, 3.993, 12.739], [8.568, 6.41, 7.179], [1.871, 9.952, 9.393], [7.041, 9.083, 8.175], [3.903, 4.361, 8.254], [0.178, 9.166, 13.584], [1.005, 6.893, 8.292], [4.42, 4.039, 6.74], [9.868, 6.897, 6.29], [7.361, 7.956, 17.175], [7.211, 0.334, 13.388], [9.535, 0.22, 5.611], [8.294, 2.97, 8.24], [0.838, 1.224, 12.7], [2.084, 8.526, 11.478], [8.001, 0.454, 6.143], [0.483, 0.132, 6.345], [3.167, 1.306, 6.166], [6.786, 10.088, 5.405], [8.024, 4.979, 6.556], [3.36, 7.602, 11.216], [7.357, 7.901, 12.056], [10.313, 4.929, 12.017], [7.524, 7.674, 7.421], [7.779, 2.079, 5.965], [0.487, 0.898, 7.792], [6.979, 9.016, 9.778], [8.971, 5.715, 12.551], [7.997, 10.326, 7.673], [5.934, 3.531, 6.947], [3.774, 6.914, 6.376], [5.006, 5.228, 11.949], [0.99, 2.374, 11.502], [9.64, 8.906, 16.723], [7.532, 3.424, 6.889], [8.083, 1.322, 16.307], [3.947, 5.738, 9.127], [5.308, 9.598, 6.016], [4.627, 8.132, 5.665], [0.841, 7.464, 6.768], [4.285, 0.281, 5.599], [6.406, 5.604, 12.589], [6.373, 10.292, 12.101], [6.151, 3.233, 16.092], [7.42, 2.532, 15.329], [4.343, 5.45, 5.912], [10.404, 6.595, 9.432], [7.646, 6.56, 12.924], [0.31, 5.607, 10.642], [4.788, 8.378, 11.092], [2.227, 3.254, 11.965], [2.9, 6.479, 10.154], [10.16, 3.341, 11.655], [1.712, 0.873, 5.534], [3.569, 6.866, 14.191], [6.779, 1.747, 14.022], [3.716, 3.118, 22.588], [6.646, 8.061, 19.281], [7.733, 1.396, 20.871], [8.917, 8.364, 24.542], [3.942, 6.501, 20.502], [10.213, 3.113, 24.171], [2.302, 8.365, 23.07], [4.965, 3.113, 24.172], [6.437, 10.113, 22.78], [4.427, 2.799, 17.011], [7.975, 6.301, 18.905], [8.966, 6.612, 22.585], [9.31, 10.033, 20.5], [8.916, 1.366, 24.542], [10.213, 6.612, 24.17], [10.215, 10.112, 24.171], [7.55, 1.363, 23.067], [1.46, 5.03, 18.639], [2.685, 8.333, 20.915], [1.258, 1.739, 19.192], [5.19, 8.126, 20.745], [8.965, 10.112, 22.585], [3.668, 8.366, 24.546], [6.53, 1.348, 19.098], [2.613, 4.852, 20.881], [3.667, 4.87, 24.546], [2.301, 4.866, 23.071], [4.256, 9.924, 20.571], [3.291, 5.473, 14.876], [0.858, 4.864, 24.593], [3.667, 1.366, 24.545], [8.917, 4.865, 24.543], [1.188, 6.615, 22.782], [5.255, 4.793, 20.808], [8.967, 3.114, 22.584], [6.11, 8.362, 24.59], [3.073, 9.842, 18.971], [6.439, 3.113, 22.782], [0.154, 6.786, 18.466], [4.965, 10.112, 24.172], [3.941, 3.191, 20.478], [1.027, 4.649, 16.799], [6.109, 1.363, 24.593], [5.127, 1.035, 17.398], [1.188, 3.114, 22.783], [1.188, 10.115, 22.782], [7.552, 4.863, 23.067], [0.908, 2.981, 14.717], [2.3, 1.365, 23.071], [1.481, 8.43, 19.16], [5.425, 3.327, 18.812], [7.55, 8.364, 23.067], [3.582, 10.008, 17.001], [5.844, 9.907, 19.18], [2.663, 6.667, 18.922], [3.716, 10.115, 22.587], [4.964, 6.613, 24.171], [6.437, 6.613, 22.78], [3.717, 6.616, 22.586], [10.304, 1.368, 20.604], [5.49, 6.341, 18.957], [0.859, 8.364, 24.594], [8.644, 3.476, 14.883], [2.519, 1.582, 20.76], [9.079, 2.996, 20.526], [2.573, 1.393, 17.456], [0.28, 3.607, 19.523], [0.859, 1.363, 24.595], [3.3, 2.651, 15.322], [6.109, 4.862, 24.593], [0.076, 8.597, 20.505], [7.647, 6.991, 14.504], [5.044, 7.46, 14.404], [7.819, 8.612, 20.762], [7.833, 3.181, 18.912], [6.72, 4.823, 19.435], [2.378, 7.893, 14.42], [0.829, 8.622, 15.323], [7.828, 4.667, 20.949], [10.461, 6.933, 15.577], [0.137, 1.94, 17.246], [8.781, 0.394, 13.096], [3.752, 6.517, 12.492], [9.137, 6.955, 17.328], [8.291, 0.103, 18.676], [0.375, 10.362, 18.661], [5.052, 1.397, 20.495], [4.997, 8.712, 16.624], [6.418, 8.208, 15.468], [10.238, 4.685, 15.243], [2.666, 0.056, 15.267], [8.811, 5.334, 16.623], [1.571, 1.564, 15.784], [9.5, 0.344, 17.156], [2.688, 3.88, 13.757], [2.897, 3.494, 18.648], [1.882, 8.732, 16.993], [6.92, 9.751, 14.614], [0.204, 0.168, 15.535]]}, "structure_after_r2SCAN": {"cell_angstrom": [10.5, 10.5, 30.0], "elements": "O Si O Si O O O O O O Si O Si O O O O Si O Si O O O Si O O Si O O O O Si Si Si O O Si O Si O O O O O O O Si Si Si O Si O Si Si O Si O O O O Si O Si Si O O O O O O Si O O Hf O O Hf Hf Hf Hf O Hf O O Hf O Hf Hf Hf Hf O Hf O O O Hf O O Hf Hf O O O O O O O O O O O Hf Hf O O O O O Hf O Hf Hf O Hf Hf O O O Hf O O O O O O O Hf O O O O O O O O O O Ta O Ta O O O O O Ta O O O O Ta Zr O O Ta Ta Zr O O O O", "tags": "011100111010010010100100011001100000111000110001110100000111101111111011211212222112122221111221122112222122121211212221211211122221121111121211111111111111111111111111111", "positions_angstrom": [[3.092, 1.121, 7.771], [10.367, 10.61, 12.659], [5.13, 5.465, 10.293], [6.362, 8.993, 11.241], [2.183, 6.984, 5.98], [3.866, 6.94, 8.021], [1.456, 1.976, 9.974], [10.313, 8.108, 10.043], [10.423, 10.21, 11.123], [9.058, 6.115, 8.689], [0.947, 9.18, 10.437], [5.565, 9.463, 7.613], [1.804, 0.98, 8.737], [0.841, 5.267, 13.31], [3.583, 2.873, 5.957], [0.832, 9.074, 6.619], [4.562, 4.04, 12.667], [8.568, 6.41, 7.179], [1.897, 9.962, 9.397], [7.041, 9.083, 8.175], [3.903, 4.361, 8.254], [0.265, 9.334, 13.591], [1.005, 6.893, 8.292], [4.42, 4.039, 6.74], [9.868, 6.897, 6.29], [7.584, 8.146, 17.076], [7.3, 0.48, 13.317], [9.535, 0.22, 5.611], [8.294, 2.97, 8.24], [0.921, 1.347, 12.65], [2.085, 8.527, 11.469], [8.001, 0.454, 6.143], [0.483, 0.132, 6.345], [3.167, 1.306, 6.166], [6.786, 10.088, 5.405], [8.024, 4.979, 6.556], [3.392, 7.651, 11.19], [7.356, 8.013, 12.08], [10.354, 5.032, 11.99], [7.524, 7.674, 7.421], [7.779, 2.079, 5.965], [0.487, 0.898, 7.792], [6.984, 9.034, 9.778], [9.022, 5.848, 12.485], [7.997, 10.326, 7.673], [5.934, 3.531, 6.947], [3.774, 6.914, 6.376], [5.101, 5.288, 11.898], [1.043, 2.501, 11.453], [9.872, 9.101, 16.7], [7.532, 3.424, 6.889], [8.283, 1.507, 16.212], [3.947, 5.738, 9.127], [5.308, 9.598, 6.016], [4.627, 8.132, 5.665], [0.841, 7.464, 6.768], [4.285, 0.281, 5.599], [6.465, 5.686, 12.591], [6.423, 10.414, 12.069], [6.373, 3.454, 16.002], [7.6, 2.7, 15.229], [4.343, 5.45, 5.912], [10.393, 6.627, 9.412], [7.698, 6.661, 12.898], [0.369, 5.671, 10.615], [4.793, 8.479, 11.107], [2.263, 3.431, 11.884], [2.932, 6.484, 10.177], [10.202, 3.441, 11.66], [1.712, 0.873, 5.534], [3.71, 7.016, 14.146], [6.9, 1.901, 13.964], [4.005, 3.374, 22.484], [6.899, 8.319, 19.191], [7.992, 1.64, 20.775], [9.205, 8.62, 24.438], [4.208, 6.757, 20.392], [10.502, 3.369, 24.066], [2.591, 8.622, 22.966], [5.254, 3.37, 24.068], [6.726, 10.37, 22.676], [4.647, 3.049, 16.906], [8.236, 6.577, 18.872], [9.254, 6.869, 22.481], [9.577, 10.289, 20.397], [9.205, 1.622, 24.438], [10.502, 6.869, 24.066], [10.503, 10.369, 24.067], [7.839, 1.62, 22.963], [1.698, 5.279, 18.548], [2.955, 8.576, 20.817], [1.496, 1.999, 19.106], [5.457, 8.383, 20.653], [9.254, 10.369, 22.481], [3.956, 8.623, 24.442], [6.775, 1.598, 18.99], [2.879, 5.107, 20.782], [3.956, 5.126, 24.442], [2.59, 5.123, 22.967], [4.516, 10.177, 20.458], [3.434, 5.63, 14.847], [1.146, 5.12, 24.489], [3.956, 1.623, 24.441], [9.206, 5.121, 24.439], [1.477, 6.872, 22.678], [5.508, 5.037, 20.719], [9.256, 3.37, 22.48], [6.399, 8.619, 24.486], [3.317, 10.074, 18.875], [6.727, 3.369, 22.678], [0.404, 7.016, 18.391], [5.253, 10.369, 24.068], [4.198, 3.44, 20.37], [1.254, 4.848, 16.732], [6.398, 1.62, 24.489], [5.333, 1.281, 17.284], [1.476, 3.37, 22.679], [1.477, 10.372, 22.678], [7.84, 5.12, 22.963], [1.082, 3.151, 14.651], [2.589, 1.621, 22.967], [1.728, 8.667, 19.069], [5.659, 3.573, 18.709], [7.839, 8.62, 22.963], [3.825, 10.229, 16.902], [6.081, 10.162, 19.072], [2.92, 6.913, 18.823], [4.005, 10.371, 22.483], [5.253, 6.869, 24.067], [6.726, 6.869, 22.676], [4.005, 6.873, 22.482], [10.558, 1.623, 20.514], [5.738, 6.596, 18.857], [1.148, 8.62, 24.49], [8.814, 3.655, 14.777], [2.777, 1.838, 20.661], [9.318, 3.251, 20.416], [2.779, 1.604, 17.394], [0.525, 3.867, 19.445], [1.148, 1.619, 24.49], [3.485, 2.896, 15.251], [6.398, 5.119, 24.488], [0.347, 8.85, 20.431], [7.748, 7.074, 14.484], [5.165, 7.644, 14.352], [8.078, 8.883, 20.668], [8.078, 3.402, 18.811], [6.961, 5.074, 19.344], [2.527, 8.064, 14.349], [0.988, 8.774, 15.274], [8.095, 4.903, 20.854], [10.612, 7.096, 15.528], [0.33, 2.174, 17.161], [8.87, 0.545, 13.036], [3.835, 6.583, 12.474], [9.344, 7.136, 17.286], [8.524, 0.33, 18.596], [0.608, 10.61, 18.578], [5.314, 1.65, 20.392], [5.193, 8.866, 16.616], [6.576, 8.356, 15.407], [10.396, 4.838, 15.216], [2.975, 0.322, 15.178], [9.02, 5.48, 16.634], [1.818, 1.77, 15.715], [9.729, 0.564, 17.073], [2.788, 4.078, 13.656], [3.125, 3.724, 18.557], [2.102, 8.966, 16.897], [7.065, 9.898, 14.556], [0.483, 0.338, 15.513]]}, "run_times": ["melt and quench of 2 cells with the learned potential PET-MAD, 64 runs (171 atoms): 2,105 to 7,622 s each on 4 vCPUs (AMD EPYC, Intel Xeon).", "r²SCAN relaxation, 127 runs (171 atoms): 131 to 678 s each on 16 vCPUs (AMD EPYC, Intel Xeon).", "HSE06 single point, 4 runs (171 atoms): 549 to 724 s each on 16 vCPUs (AMD EPYC)."]}